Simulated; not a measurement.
{"formula": "LuPu2O4", "space_group": "Fd-3m", "property": "relaxed structure and formation energy", "method": {"name": "r²SCAN+U (U = 1 eV on Pu)", "program": "dft", "known_error": "On 18 oxides and halides of Np and Pu in our tests, each left out of the fit of its elements' energies, it missed measured formation enthalpies by 0.04 eV per atom on average, but, partly against estimated enthalpies, it put some halides 0.05 to 0.27 too low."}, "notes": ["A learned potential took the relaxation's first steps, and DFT finished it. No distortion of lower symmetry was looked for, except any that an order of spins or orbitals brings, so the crystal may be unstable against one.", "The hull is built from a list of measured and predicted phases of these elements, in the same method. Most of those were relaxed by a learned potential and then loosely by DFT, which in a few left the potential's cell as it was.", "The energies of the metals with a U, and of O₂, F₂ and Cl₂, each have a shift that is fitted to measured formation enthalpies.", "The density takes Pu's mass number as 244.", "The formation energy is relative to hcp Lu (ferromagnetic in r²SCAN, unlike the real metal; the moments lower that metal by about 25 meV per Lu atom), Pu's fitted energy and O₂'s fitted energy.", "Our list of phases has no other structure of this formula, so none was compared.", "The moments on plutonium are the spins alone, without the orbital moment, which opposes the spin and is usually as large or larger. The real moments on plutonium, and their order, may be quite different, and in many such metals they vanish. With five 5f electrons plutonium's real moment is about 1 μB at most, and with six it is zero, so a larger spin here doesn't mean a larger real moment.", "Plutonium has no stable isotope, so this crystal is radioactive.", "The formation energy isn't corrected for spin–orbit coupling.", "r²SCAN+U can choose the wrong magnetic order, or give one to a crystal that really has none."], "caution": "Some of these results are doubtful; see the notes after them.", "structure": {"origin_choice": 2, "cell": {"a": 9.782}, "sites": [["Lu", "8a", 0.125, 0.125, 0.125], ["Pu", "16d", 0.5, 0.5, 0.5], ["O", "32e", 0.2495, 0.2495, 0.2495]], "relaxed_in": "r²SCAN+U (U = 1 eV on Pu)", "before_relaxation": {"source": "a calculated one from the Open Quantum Materials Database", "space_group": "Fd-3m", "origin_choice": 2, "cell": {"a": 9.78}, "sites": [["Lu", "8a", 0.125, 0.125, 0.125], ["Pu", "16d", 0.5, 0.5, 0.5], ["O", "32e", 0.2489, 0.2489, 0.2489]]}}, "values": {"formation_energy_eV_per_atom": -3.296, "energy_above_hull_meV_per_atom": 204, "band_gap_eV": 0.0, "states_at_fermi_level_per_eV_per_atom": 0.05, "unenhanced_sommerfeld_coefficient_mJ_per_K2_per_mol_of_atoms": 0.13, "density_g_per_cm3": 10.32, "volume_Å3_per_atom": 16.72, "magnetic_order": "ferromagnetic", "kind_of_order_is_decided_in_this_method": true, "net_moment_μB_per_formula_unit": 11.0, "band_gap_with_spin_orbit_eV": 0.0, "states_at_fermi_level_with_spin_orbit_per_eV_per_atom": null, "dimensions_of_bonding": 3, "is_polar": false, "nearest_neighbours_Å": {"Lu–O": 2.11, "Pu–O": 2.45}, "neighbours": {"Lu": "4 O at 2.11 Å [LuO₄ tetrahedron]", "Pu": "6 O at 2.45 Å [PuO₆ octahedron]", "O": "1 Lu at 2.11 Å and 3 Pu at 2.45 Å"}, "shortest_distances_of_other_pairs_Å": {"Pu–Pu": 3.46}, "lowest_mixture_of_other_formulas": [{"formula": "Pu2O3", "space_group": "Ia-3", "share_of_atoms": 0.595, "formation_energy_eV_per_atom": -3.512, "structure_is_from": "the Materials Project"}, {"formula": "Lu2O3", "space_group": "Ia-3", "share_of_atoms": 0.357, "formation_energy_eV_per_atom": -3.949, "structure_is_from": "the Materials Project"}, {"formula": "Pu", "share_of_atoms": 0.048}], "energy_above_that_mixture_meV_per_atom": 204}, "notes_on_the_results": {"notes": ["The values with spin–orbit coupling rest on a further run, with no atom moved and the spins started along c. All the others leave it out. The states vary steeply with energy near the Fermi level, so their average can be far from the density at that level itself.", "The states at the Fermi level are averaged over about 0.1 eV. Its bands overlap so little that this average may be what gives it most of them, so they and the Sommerfeld coefficient are only rough.", "Through its 4 O, Lu shares corners with 12 Pu. Through its 6 O, Pu shares edges with 6 Pu, and corners with 6 Lu.", "The lowest calculated mixture of competing phases rests on the fitted energy of Pu, with which that metal's compounds can be off by 1 eV for each of its atoms. Alloys and other metal-rich compounds of Pu are left out in r²SCAN+U, and one of them might lower the mixture.", "An order of the f orbitals strains the crystal by up to 1.3% and shifts atoms by up to 0.03 Å, which is averaged out in the structure that is given. Before that averaging, half of Pu has 6 O (2 at 2.46 and 4 at 2.47 Å) and half has 6 O (4 at 2.43 and 2 at 2.45 Å).", "Occupations of the f shells' natural orbitals, out of 1 for each spin, with U = 1 eV on Pu: half of Pu, majority 1.00, 0.99, 0.98, 0.96 × 2, 0.39, 0.07 and minority 0.03 × 3, 0.01 × 3, 0.00; half of Pu, majority 1.00, 0.99 × 2, 0.98, 0.96, 0.28, 0.07 and minority 0.04 × 2, 0.03, 0.01 × 3, 0.00. These 5f orbitals are found without spin–orbit coupling, which would mix them, so the real states are combinations of them.", "The electrons with a U may settle in several states, and this is the lowest that a search found in this cell. The orbitals with a U have less symmetry than the starting structure, and the atoms were free to follow. An order of f orbitals can distort a crystal far more here than it really does.", "It has no gap, as the valence and conduction bands overlap, by at least 0.04 eV.", "With spin–orbit coupling it has no gap, as the valence and conduction bands, of both spins together, overlap by at least 0.24 eV. Without it there is none, as they overlap by at least 0.04 eV. The two overlaps come from different k-points, so a change in them needn't all be the coupling's.", "The crystal comes out as a metal with its U, which suits insulators: a U favours moments, and an order of charges or orbitals that would open a gap can be missed."]}, "run_times": {"relaxation_and_ground_state": ["The learned potential PET-OMat, first guess at the structure, which DFT may not use (14 atoms): 11 s on 4 vCPUs (AMD EPYC).", "r²SCAN+U single point, 15 runs (14 atoms, spin-polarised): from 47 s to 6.8 min (both of those: 4×4×4 k-mesh) on 4 vCPUs (Intel Xeon), summing to 50 min.", "r²SCAN+U single point, 9 runs (spin-polarised, light settings): from 82 s (14 atoms, 5×5×5 k-mesh) to 5.3 min (28 atoms, 64 k-points) on 16 vCPUs (Intel Xeon), summing to 27 min.", "r²SCAN+U search for the lowest filling of the orbitals, 4 runs (14 atoms, 16 k-points, spin-polarised, light settings): 49 s to 16 min each on 4 vCPUs (Intel Xeon), summing to 22 min.", "r²SCAN+U relaxation, 8 runs (14 atoms, spin-polarised): from 3.4 min (192 k-points, 4 steps) to 12 min (180 k-points, 11 steps) on 16 vCPUs (Intel Xeon), summing to 58 min.", "r²SCAN+U single point with band energies, 4 runs (14 atoms, 384 k-points, spin-polarised): from 1.9 min (bands at 11 k-points) to 3.4 min (bands at 176 k-points) on 16 vCPUs (Intel Xeon), summing to 10 min.", "r²SCAN+U single point with density of states (14 atoms, 75 k-points, 600-point k-mesh for the density of states, spin-polarised): 67 s on 16 vCPUs (Intel Xeon).", "r²SCAN+U+SOC single point with density of states (14 atoms, 75 k-points, 600-point k-mesh for the density of states): 19 min on 16 vCPUs (Intel Xeon).", "r²SCAN+U+SOC single point with band energies (14 atoms, 75 k-points, bands at 13 k-points): 8.7 min on 16 vCPUs (Intel Xeon).", "Together these used 38 vCPU-hours."]}}